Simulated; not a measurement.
{"film": "amorphous Sn–Zn oxide (Sn:Zn = 1:2)", "defect": "one added H", "series": "Added H atoms in amorphous Sn–Zn oxide (Sn:Zn = 1:2), from site to site", "method": "Plane-wave PAW DFT in our DFT code, at the one k-point (¼, ¼, ¼) and at the film's own fixed lattice. r²SCAN found the structures, with the middle of a smooth cutoff at 330 eV in the searches and then at 540 eV. HSE06, DD-PBE0 and HISS are single points at those structures, at 510 eV. DD-PBE0 has 1/ε∞ = 0.269 of exact exchange, by the film's calculated ε∞, and HISS is a double range-separated hybrid. An even number of electrons was relaxed without spin, and then tested for a lower magnetic state in r²SCAN, but in the hybrids only at saddles with a narrow gap. \"HSE06, relaxed\" is no single point, but has each structure converged again in HSE06. At each charge DFT relaxed starting structures about the site, and for a full shell that stayed there a learned potential proposed more. The lowest form at the site was taken, which needn't be the lowest in the cell. Where hops were searched, it then settled, step by step, into any lower minimum that it reaches with its electrons kept, either over less than 0.2 eV or, if that minimum is no hop away, by a way no higher than its lowest hop. Values are for the settled form unless they say otherwise. H was searched throughout one sphere, of radius 3.5 Å about an O, so its forms lie at different places. At +1 it's a hydroxyl. At −1 it was searched as H⁻ on metal, and separately as a hydroxyl beside two electrons that metals trap within 4.2 Å of the H, and a level takes the lower of those in each method unless it says otherwise. That second search mostly began by drawing two metals together as the O between them made way, or by making room for a lone pair on any Sn, Sb or Ge. It had no learned potential, hops or settling, so how fast its form arises is unknown, and charge 0 wasn't started from it. A hop moves an O or H by over 1.5 Å to another site, or changes what an H is bonded to. It keeps any trapped electrons at every minimum and saddle on its way, and in r²SCAN has a barrier back of at least 0.15 eV. Its barrier is r²SCAN's highest saddle over the start, with no zero-point energy or correction for images. Where it has several, those within 0.1 eV of that one were tested too, and some lower ones, as where its prefactor is large. Its rate adds the waiting time over any of them that lengthens the wait by a quarter or more in some method. An untested one may still be the slowest. A rate is along that one way, and counts no time in any minimum but the start. A hop's end may fall further. A single hop may be undone, so these aren't the activation energies of diffusion. Climbing-image nudged elastic bands (NEBs) ran towards the likeliest neighbouring minima. A saddle was sought at each hump, and any that converged was relaxed down both sides, until saddles, or NEBs with no hump, joined the two ends, or a few rounds had run. The lowest hops found are given, with each sort of end in turn. Rates are from harmonic transition-state theory with quantum modes and no thermal expansion, times Skodje and Truhlar's tunnelling factor for a parabolic barrier. A prefactor is one saddle's rate divided by exp(−barrier/kT), so it includes the zero-point energy, which the barrier leaves out. Every method's rate has r²SCAN's prefactor, in which any other mode within 15 cm⁻¹ of zero counts as 15. The modes are the whole cell's, at the lower cutoff. Structures and charges are r²SCAN's. A metal counts as bonded to O and to H within 2.6 and 2.35 Å for Sn and 2.5 and 2.25 Å for Zn. A bond to O is broken or made if it passes that by 0.15 Å on both sides. Coordinates are in Å from the O, the vacant site, the H or the middle of two H.", "film's_making": "The film is modelled by 6 cubic and periodic cells of 154 atoms, with no surface and no hydrogen of their own. They're fully oxidised (Sn at +4, Zn at +2), so no cation dopes them, and they have no carriers. A learned potential cooled each from a melt, at 30 K/ps from 1,900 to 700 K, at no pressure. Its cations began mixed at random, and cells so small can't show whether they would separate. 1 more of this film's cells was dropped for beginning to crystallise. r²SCAN relaxed the cells to zero pressure, though a cube keeps a shear stress, mostly of 1 to 2 GPa, and aged them: it put a vacancy (neutral, and +2) or a proton at each O, or a hydride beside each metal atom, relaxed, undid that and relaxed again, and kept forms that were over 0.04 eV lower with no O–O or metal–metal bond. A wider search can still find lower ones. A sputtered or ALD film isn't made so, and its structure may differ.", "known_errors": "A random sample of defects was repeated, across some tens of amorphous oxides of In or Sn with various other cations. At the same structures, 55 r²SCAN barriers differed in VASP by 0.04 eV (root mean square; 5% of their mean). Against the RPA at the same structures, 227 barriers differed by 14% of their mean in r²SCAN, 8% in HSE06, 7% in DD-PBE0 and 18% in HISS (root mean squares). On average r²SCAN's were 7% lower, and HISS's 7% higher. The following tests are of the same methods in amorphous In–Ga–Zn oxides, and not in this film. At 34 sites r²SCAN's search was repeated with twice the effort and another seed. Of their 50 lowest barriers, 37 stayed within 0.05 eV. The rest moved by a median of 24%, and three several-fold, mostly as the defect began in another form. At the full cutoff and with opposite finite differences, 12 hops' r²SCAN prefactors moved by 0.08 of a decade (root mean square; 20%), but the harmonic approximation itself wasn't tested. Converged again in cells eight times as large, in r²SCAN at the lower cutoff, 61 barriers moved by 0.10 eV (root mean square; 12% of their mean), and most where the defect rearranges the film widely. Nine more had saddles whose filled level lay over r²SCAN's conduction edge or within 0.3 eV of it, and at least four of those ionised. Even with their electrons kept at the defect, the nine fell by 25% on average (17% in HSE06 at those structures), and two by over 75%. ", "lab_check": "Nothing that this method gives for defects in this film has been checked against measurements. Against six measured amorphous oxides with Sn or Mg, HSE06's gaps were on average 31% too narrow, and HISS's and DD-PBE0's 12 and 15% off (root mean squares). What follows is of the same method in oxides of In, Ga and Zn alone. We found no measurement of single hops in a film, or of H⁻'s, so only H⁺'s long-range diffusion was tested. For H⁺ in crystalline In₂O₃, HSE06's diffusivity at 450 °C was 6 times the measured one, within our bar of 30 times, but its activation energy was 44% (0.21 eV) too high, which misses our bar of 25%. In amorphous InGaZnO₄, HSE06's diffusivity (a geometric mean of eight cells) was off from four measured ones by a factor of 12 (from the logarithms' root mean square), within the bar of 30, being about 12 times too low at 100 °C and 19 times too high at 400. Its activation energy was 54% (0.44 eV) over the slope through those four, which misses the bar of 25%, and the other methods' were 46 to 68% over. The search was widened after the first comparison, in which HSE06 had a factor of 14 and 61%. The four are from one study, by way of a later paper's figure, of films rich in H whose ratio we took to be 1:1:1, and don't lie on one line: deuterium's slope up to 200 °C is 0.89 eV, and H's from 300 °C is 1.29. In crystalline ZnO, where we set no bar as measured slopes disagree, HSE06's diffusivity at 300 °C was about 85 times two measured ones, which traps may lower. Models of films' anneals and transistors' drift that were built on like calculations have missed their tests against measurements.", "cell": {"atoms": "Sn22 Zn44 O88", "side_Å": 12.39, "film's_density_g/cm³": 5.98}, "site": "cell 2, site 81, an O that was chosen at random, apart from its cell's others", "charges": [{"charge": "+1", "start": {"hydrogen_is": "a hydroxyl", "hydrogen": [{"nearest_O_Å": 1.024, "next_O_Å": 1.48, "between_those_O_Å": 2.48, "nearest_O's_metals": "Sn at 2.09 Å (6 O), Sn at 2.11 Å (6 O)", "Bader_charge_e": 0.64}]}, "search": "15 relaxations at neighbouring places, 45 NEBs and 49 saddles", "hops": [{"hop": "the proton moves to another O", "saddles_on_the_way": 2, "H_moves_Å": [1.2], "film's_change": {"furthest_move": "O by 0.66 Å", "move_over_0.5_Å": "3 O", "bonds_broken": "1 Sn–O and 3 Zn–O", "bonds_made": "2 Zn–O"}, "saddle": {"its_unstable_mode_moves_most": "H", "hydrogen": [{"nearest_O_Å": 0.978, "next_O_Å": 2.07, "between_those_O_Å": 2.77, "nearest_O's_metals": "Sn at 2.00 Å (5 O), Sn at 2.09 Å (6 O)", "Bader_charge_e": 0.63}], "atoms_within_3.5_Å_of_the_moving_H_xyz": "H 0.00 0.00 0.00; O -0.58 -0.76 0.22; O 2.06 0.09 0.14; O -0.10 2.01 -0.83; O -0.09 1.07 2.05; Sn -0.52 -0.94 2.30; Sn -1.03 -1.93 -1.34; O -2.56 1.08 -0.18; Sn -1.32 2.29 0.97; Sn 1.98 1.68 -1.23; Zn -1.60 1.38 -2.00; Sn 2.27 -1.94 0.03; O 1.14 -2.08 1.89; O -0.93 -0.58 -2.87; O 0.96 -2.45 -1.62; Zn 1.77 1.63 1.96; O 1.83 0.36 -2.77", "imaginary_wavenumber_cm⁻¹": 236}, "end": {"hydrogen_is": "a hydroxyl", "hydrogen": [{"nearest_O_Å": 1.015, "next_O_Å": 1.59, "between_those_O_Å": 2.6, "nearest_O's_metals": "Zn at 2.10 Å (5 O), Sn at 2.20 Å (6 O), Sn at 2.37 Å (6 O)", "Bader_charge_e": 0.63}]}, "end_over_the_start_eV": {"r²SCAN": 0.13, "HSE06": 0.05, "DD-PBE0": 0.03, "HISS": -0.13, "HSE06, relaxed": 0.05}, "barrier_eV": {"r²SCAN": 0.3, "HSE06": 0.29, "DD-PBE0": 0.28, "HISS": 0.21, "HSE06, relaxed": 0.28}, "barrier's_range_across_methods": {"eV": 0.09, "percent_of_their_mean": 31}, "zero-point_change_eV": 0.0, "other_saddles_that_slow_it": [{"over_r²SCAN's_highest_eV": {"r²SCAN": -0.01, "HSE06": -0.04, "DD-PBE0": -0.04, "HISS": -0.08}, "imaginary_wavenumber_cm⁻¹": 563, "zero-point_change_eV": -0.06, "prefactor_THz": {"100 °C": 50.0, "250 °C": 31.0, "400 °C": 23.0}}], "rates": {"100 °C": {"prefactor_THz": 22.0, "log10_of_the_rate_per_second": {"r²SCAN": 9.2, "HSE06": 9.4, "DD-PBE0": 9.6, "HISS": 10.5, "HSE06, relaxed": 9.5}, "range_in_decades": 1.2, "H's_rate_over_D's": 1.3}, "250 °C": {"prefactor_THz": 27.0, "log10_of_the_rate_per_second": {"r²SCAN": 10.4, "HSE06": 10.5, "DD-PBE0": 10.7, "HISS": 11.3, "HSE06, relaxed": 10.6}, "range_in_decades": 1.0, "H's_rate_over_D's": 1.4}, "400 °C": {"prefactor_THz": 32.0, "log10_of_the_rate_per_second": {"r²SCAN": 11.0, "HSE06": 11.1, "DD-PBE0": 11.2, "HISS": 11.8, "HSE06, relaxed": 11.2}, "range_in_decades": 0.8, "H's_rate_over_D's": 1.4}}, "notes": ["Its rates, and H's over D's (in r²SCAN), count the other saddle given too, while the barrier and the prefactor beside them are those of r²SCAN's highest alone. A height over it is from single points at both saddles, as the search left them, with spin tested only at a narrow gap. Relaxed HSE06 takes HSE06's."]}, {"hop": "the proton moves to another O", "saddles_on_the_way": 2, "H_moves_Å": [2.46], "film's_change": {"furthest_move": "Zn by 0.63 Å", "move_over_0.5_Å": "1 Zn and 1 O", "bonds_made": "3 Zn–O"}, "saddle": {"its_unstable_mode_moves_most": "H", "hydrogen": [{"nearest_O_Å": 0.973, "next_O_Å": 1.99, "between_those_O_Å": 2.68, "nearest_O's_metals": "Sn at 2.00 Å (5 O), Sn at 2.10 Å (6 O)", "Bader_charge_e": 0.61}], "atoms_within_3.5_Å_of_the_moving_H_xyz": "H 0.00 0.00 0.00; O 0.16 -0.93 0.25; O -1.76 0.92 -0.09; O 0.59 1.98 -0.77; O 0.59 0.94 2.10; Sn -0.33 -2.08 -1.31; Zn -0.89 1.33 -1.96; Sn -0.62 2.22 1.08; Sn 0.17 -1.06 2.34; O 2.88 -0.02 0.27; O -0.23 -0.72 -2.82; Zn -2.99 -0.51 0.22; O -2.28 -1.74 -1.20; Sn 2.67 1.56 -1.15; O -1.79 -0.25 2.78; O 1.66 -2.58 -1.57; O 1.81 -2.21 1.94; Zn 2.48 1.42 1.99", "imaginary_wavenumber_cm⁻¹": 435}, "end": {"hydrogen_is": "a hydroxyl", "hydrogen": [{"nearest_O_Å": 1.033, "next_O_Å": 1.42, "between_those_O_Å": 2.44, "nearest_O's_metals": "Sn at 2.14 Å (6 O), Zn at 2.14 Å (6 O), Zn at 2.18 Å (5 O)", "Bader_charge_e": 0.63}]}, "end_over_the_start_eV": {"r²SCAN": -0.07, "HSE06": 0.0, "DD-PBE0": 0.01, "HISS": 0.07, "HSE06, relaxed": 0.0}, "barrier_eV": {"r²SCAN": 0.35, "HSE06": 0.35, "DD-PBE0": 0.34, "HISS": 0.27, "HSE06, relaxed": 0.34}, "barrier's_range_across_methods": {"eV": 0.08, "percent_of_their_mean": 24}, "zero-point_change_eV": 0.01, "other_saddles_that_slow_it": [{"over_r²SCAN's_highest_eV": {"r²SCAN": -0.05, "HSE06": -0.06, "DD-PBE0": -0.06, "HISS": -0.06}, "imaginary_wavenumber_cm⁻¹": 236, "zero-point_change_eV": 0.0, "prefactor_THz": {"100 °C": 22.0, "250 °C": 27.0, "400 °C": 32.0}}], "rates": {"100 °C": {"prefactor_THz": 20.0, "log10_of_the_rate_per_second": {"r²SCAN": 8.5, "HSE06": 8.6, "DD-PBE0": 8.7, "HISS": 9.6, "HSE06, relaxed": 8.7}, "range_in_decades": 1.1, "H's_rate_over_D's": 1.1}, "250 °C": {"prefactor_THz": 27.0, "log10_of_the_rate_per_second": {"r²SCAN": 9.9, "HSE06": 10.0, "DD-PBE0": 10.1, "HISS": 10.7, "HSE06, relaxed": 10.1}, "range_in_decades": 0.8, "H's_rate_over_D's": 1.1}, "400 °C": {"prefactor_THz": 32.0, "log10_of_the_rate_per_second": {"r²SCAN": 10.7, "HSE06": 10.8, "DD-PBE0": 10.9, "HISS": 11.3, "HSE06, relaxed": 10.8}, "range_in_decades": 0.6, "H's_rate_over_D's": 1.1}}, "notes": ["Its rates, and H's over D's (in r²SCAN), count the other saddle given too, while the barrier and the prefactor beside them are those of r²SCAN's highest alone. A height over it is from single points at both saddles, as the search left them, with spin tested only at a narrow gap. Relaxed HSE06 takes HSE06's."]}, {"hop": "the proton moves to another O", "saddles_on_the_way": 2, "H_moves_Å": [2.22], "film's_change": {"furthest_move": "O by 0.62 Å", "move_over_0.5_Å": "1 O", "bonds_broken": "1 Zn–O", "bonds_made": "2 Zn–O"}, "saddle": {"its_unstable_mode_moves_most": "H", "hydrogen": [{"nearest_O_Å": 1.158, "next_O_Å": 1.29, "between_those_O_Å": 2.34, "nearest_O's_metals": "Sn at 1.99 Å (6 O), Sn at 2.14 Å (6 O)", "Bader_charge_e": 0.6}], "atoms_within_3.5_Å_of_the_moving_H_xyz": "H 0.00 0.00 0.00; O 0.25 0.57 -0.98; O -0.02 0.05 1.29; Sn 0.42 1.99 0.61; O -0.55 -2.35 0.12; Zn 1.41 -1.59 -1.52; Sn 0.74 -1.77 1.78; O -2.37 -0.41 -1.06; Sn -0.97 0.25 -2.51; O 2.22 -1.62 0.30; O 2.50 1.43 0.47; Sn -2.47 -1.73 0.53; O -1.66 2.55 0.91; O 0.19 -1.41 -2.99", "imaginary_wavenumber_cm⁻¹": 802}, "end": {"hydrogen_is": "a hydroxyl", "hydrogen": [{"nearest_O_Å": 0.976, "next_O_Å": 2.01, "between_those_O_Å": 2.94, "nearest_O's_metals": "Sn at 2.08 Å (6 O), Sn at 2.13 Å (6 O)", "Bader_charge_e": 0.59}]}, "end_over_the_start_eV": {"r²SCAN": 0.56, "HSE06": 0.58, "DD-PBE0": 0.58, "HISS": 0.57, "HSE06, relaxed": 0.58}, "barrier_eV": {"r²SCAN": 0.85, "HSE06": 0.82, "DD-PBE0": 0.83, "HISS": 0.83, "HSE06, relaxed": 0.83}, "barrier's_range_across_methods": {"eV": 0.02, "percent_of_their_mean": 3}, "zero-point_change_eV": -0.07, "rates": {"100 °C": {"prefactor_THz": 23.0, "log10_of_the_rate_per_second": {"r²SCAN": 1.9, "HSE06": 2.2, "DD-PBE0": 2.2, "HISS": 2.2, "HSE06, relaxed": 2.2}, "range_in_decades": 0.3, "H's_rate_over_D's": 3.1}, "250 °C": {"prefactor_THz": 11.0, "log10_of_the_rate_per_second": {"r²SCAN": 4.8, "HSE06": 5.1, "DD-PBE0": 5.1, "HISS": 5.0, "HSE06, relaxed": 5.0}, "range_in_decades": 0.2, "H's_rate_over_D's": 2.2}, "400 °C": {"prefactor_THz": 7.4, "log10_of_the_rate_per_second": {"r²SCAN": 6.5, "HSE06": 6.7, "DD-PBE0": 6.7, "HISS": 6.7, "HSE06, relaxed": 6.6}, "range_in_decades": 0.2, "H's_rate_over_D's": 1.9}}}]}, {"charge": "−1", "start": {"hydrogen_is": "H on metal", "hydrogen": [{"nearest_O_Å": 2.602, "its_metals": "Zn at 1.71 Å (4 O), Zn at 1.72 Å (5 O)", "Bader_charge_e": -0.45}]}, "search": "22 relaxations at neighbouring places, 15 NEBs and 17 saddles", "ionising": "It can give electrons to the conduction band, as it becomes a hydroxyl. In r²SCAN the lowest such way found has its top 1.13 eV over the start. That is only an upper bound, and has no rate, since the band lies well over its true edge at this k-point.", "hops": [{"hop": "H moves among the metals", "saddles_on_the_way": 2, "H_moves_Å": [3.04], "film's_change": {"furthest_move": "O by 1.18 Å", "move_over_0.5_Å": "2 O and 1 Zn", "bonds_broken": "3 Zn–O", "bonds_made": "1 Zn–O"}, "saddle": {"its_unstable_mode_moves_most": "H", "hydrogen": [{"nearest_O_Å": 2.317, "its_metals": "Zn at 1.59 Å (3 O), Zn at 1.78 Å (3 O)", "Bader_charge_e": -0.43}], "atoms_within_3.5_Å_of_the_moving_H_xyz": "H 0.00 0.00 0.00; Zn 1.09 -0.54 1.02; Zn -1.24 1.26 -0.22; O -2.16 -0.36 -0.77; O 0.34 2.18 -1.03; O 1.29 -2.27 0.25; O -0.09 1.82 1.96; O 2.60 0.75 0.53; Sn 1.34 2.43 0.70; O 0.19 -1.09 2.72; Zn 1.59 -1.87 -1.72; Zn -2.69 -1.39 0.67; O -2.51 0.20 1.95; O -0.35 -1.77 -2.65; Sn -0.95 0.53 3.28; Zn -0.30 -3.03 1.67; Sn -2.11 -0.67 -2.70; Zn 0.20 1.93 -2.90", "imaginary_wavenumber_cm⁻¹": 97}, "end": {"hydrogen_is": "H on metal", "hydrogen": [{"nearest_O_Å": 2.305, "its_metals": "Zn at 1.59 Å (3 O), Zn at 2.09 Å (4 O), Sn at 2.15 Å (5 O)", "Bader_charge_e": -0.43}]}, "end_over_the_start_eV": {"r²SCAN": 0.73, "HSE06": 0.73, "DD-PBE0": 0.74, "HISS": 0.76, "HSE06, relaxed": 0.76}, "barrier_eV": {"r²SCAN": 1.09, "HSE06": 1.14, "DD-PBE0": 1.16, "HISS": 1.25, "HSE06, relaxed": 1.18}, "barrier's_range_across_methods": {"eV": 0.16, "percent_of_their_mean": 14}, "zero-point_change_eV": -0.02, "rates": {"100 °C": {"prefactor_THz": 14.0, "log10_of_the_rate_per_second": {"r²SCAN": -1.5, "HSE06": -2.3, "DD-PBE0": -2.5, "HISS": -3.7, "HSE06, relaxed": -2.7}, "range_in_decades": 2.2, "H's_rate_over_D's": 0.9}, "250 °C": {"prefactor_THz": 14.0, "log10_of_the_rate_per_second": {"r²SCAN": 2.7, "HSE06": 2.1, "DD-PBE0": 2.0, "HISS": 1.1, "HSE06, relaxed": 1.8}, "range_in_decades": 1.6, "H's_rate_over_D's": 0.9}, "400 °C": {"prefactor_THz": 14.0, "log10_of_the_rate_per_second": {"r²SCAN": 5.0, "HSE06": 4.6, "DD-PBE0": 4.5, "HISS": 3.8, "HSE06, relaxed": 4.4}, "range_in_decades": 1.2, "H's_rate_over_D's": 1.0}}}, {"hop": "H moves among the metals", "saddles_on_the_way": 2, "H_moves_Å": [4.61], "film's_change": {"furthest_move": "O by 0.85 Å", "move_over_0.5_Å": "2 O and 3 Zn", "bonds_broken": "5 Zn–O", "bonds_made": "2 Zn–O"}, "saddle": {"its_unstable_mode_moves_most": "H", "hydrogen": [{"nearest_O_Å": 2.279, "its_metals": "Zn at 1.59 Å (3 O), Zn at 2.25 Å (4 O)", "Bader_charge_e": -0.39}], "atoms_within_3.5_Å_of_the_moving_H_xyz": "H 0.00 0.00 0.00; Zn -1.13 -0.35 1.05; Zn 1.65 0.95 -1.20; O 1.10 1.97 0.29; Zn -0.47 -1.47 -1.70; O -1.30 -2.07 0.15; O 1.59 -0.99 -1.66; Sn -0.70 2.72 0.60; O -2.11 1.46 1.48; O -1.65 2.20 -1.10; Zn 1.24 1.66 2.30; Zn 2.34 -2.02 -0.24", "imaginary_wavenumber_cm⁻¹": 309}, "end": {"hydrogen_is": "H on metal", "hydrogen": [{"nearest_O_Å": 2.354, "its_metals": "Zn at 1.63 Å (3 O), Zn at 1.65 Å (4 O)", "Bader_charge_e": -0.42}]}, "end_over_the_start_eV": {"r²SCAN": 0.17, "HSE06": 0.26, "DD-PBE0": 0.28, "HISS": 0.38, "HSE06, relaxed": 0.27}, "barrier_eV": {"r²SCAN": 1.29, "HSE06": 1.36, "DD-PBE0": 1.38, "HISS": 1.54, "HSE06, relaxed": 1.37}, "barrier's_range_across_methods": {"eV": 0.25, "percent_of_their_mean": 18}, "zero-point_change_eV": -0.07, "rates": {"100 °C": {"prefactor_THz": 150.0, "log10_of_the_rate_per_second": {"r²SCAN": -3.2, "HSE06": -4.1, "DD-PBE0": -4.5, "HISS": -6.6, "HSE06, relaxed": -4.4}, "range_in_decades": 3.4, "H's_rate_over_D's": 1.4}, "250 °C": {"prefactor_THz": 120.0, "log10_of_the_rate_per_second": {"r²SCAN": 1.7, "HSE06": 1.0, "DD-PBE0": 0.8, "HISS": -0.8, "HSE06, relaxed": 0.9}, "range_in_decades": 2.4, "H's_rate_over_D's": 1.3}, "400 °C": {"prefactor_THz": 110.0, "log10_of_the_rate_per_second": {"r²SCAN": 4.4, "HSE06": 3.9, "DD-PBE0": 3.7, "HISS": 2.5, "HSE06, relaxed": 3.8}, "range_in_decades": 1.9, "H's_rate_over_D's": 1.3}}}, {"hop": "H moves among the metals", "saddles_on_the_way": 1, "H_moves_Å": [3.92], "film's_change": {"furthest_move": "Zn by 0.55 Å", "move_over_0.5_Å": "1 Zn and 1 O", "bonds_broken": "1 Sn–O and 1 Zn–O", "bonds_made": "1 Zn–O"}, "saddle": {"its_unstable_mode_moves_most": "H", "hydrogen": [{"nearest_O_Å": 2.314, "its_metals": "Zn at 1.74 Å (3 O), Sn at 2.18 Å (5 O)", "Bader_charge_e": -0.43}], "atoms_within_3.5_Å_of_the_moving_H_xyz": "H 0.00 0.00 0.00; Zn -1.33 0.50 -1.00; Sn -0.21 0.80 2.02; O 2.00 0.11 -1.16; O -1.88 1.06 0.84; Zn 2.19 -0.94 0.43; O 1.08 -0.87 2.06; Zn 0.93 -0.48 -2.65; O -0.57 1.22 -2.65; O -3.14 -0.21 -1.26; Zn 0.12 -3.39 -0.25; Zn -3.07 -0.27 1.52; O -0.50 2.84 1.94; O -1.53 -0.45 3.10; O 1.67 2.93 -0.91; O -0.89 -1.22 -3.15", "imaginary_wavenumber_cm⁻¹": 376}, "end": {"hydrogen_is": "H on metal", "hydrogen": [{"nearest_O_Å": 2.435, "its_metals": "Sn at 1.77 Å (5 O), Zn at 2.10 Å (4 O)", "Bader_charge_e": -0.42}]}, "end_over_the_start_eV": {"r²SCAN": -0.41, "HSE06": -0.51, "DD-PBE0": -0.52, "HISS": -0.62, "HSE06, relaxed": -0.47}, "barrier_eV": {"r²SCAN": 1.29, "HSE06": 1.37, "DD-PBE0": 1.4, "HISS": 1.57, "HSE06, relaxed": 1.4}, "barrier's_range_across_methods": {"eV": 0.27, "percent_of_their_mean": 19}, "zero-point_change_eV": -0.06, "rates": {"100 °C": {"prefactor_THz": 16.0, "log10_of_the_rate_per_second": {"r²SCAN": -4.3, "HSE06": -5.4, "DD-PBE0": -5.7, "HISS": -7.9, "HSE06, relaxed": -5.7}, "range_in_decades": 3.7, "H's_rate_over_D's": 1.7}, "250 °C": {"prefactor_THz": 11.0, "log10_of_the_rate_per_second": {"r²SCAN": 0.6, "HSE06": -0.2, "DD-PBE0": -0.4, "HISS": -2.0, "HSE06, relaxed": -0.5}, "range_in_decades": 2.6, "H's_rate_over_D's": 1.5}, "400 °C": {"prefactor_THz": 9.5, "log10_of_the_rate_per_second": {"r²SCAN": 3.3, "HSE06": 2.7, "DD-PBE0": 2.5, "HISS": 1.3, "HSE06, relaxed": 2.5}, "range_in_decades": 2.0, "H's_rate_over_D's": 1.4}}}]}], "note_on_the_runs": "A run of rough relaxations has up to four, with the time of all and the steps of the longest.", "run_times": ["rough r²SCAN relaxations of a search, in our DFT code, 10 runs (155 atoms): 286 to 1,011 s each on 4 vCPUs (AMD EPYC, Intel Xeon).", "rough r²SCAN bands, with their saddles and descents, in our DFT code, 60 runs (155 atoms): 148 to 4,445 s each on 4 vCPUs (AMD EPYC, Intel Xeon).", "r²SCAN saddle search and single point, in our DFT code, 7 runs (155 atoms): 175 to 1,311 s each on 8 vCPUs (AMD EPYC, Intel Xeon).", "single points in HSE06, DD-PBE0, HISS, with the search for lower states, in our DFT code, 12 runs (155 atoms): 35 to 38 s each on one H100.", "HSE06 saddle search and single point, in our DFT code, 6 runs (155 atoms): 25 to 38 s each on one H100.", "r²SCAN relaxation and single point, in our DFT code, 6 runs (155 atoms): 186 to 478 s each on 8 vCPUs (AMD EPYC, Intel Xeon).", "HSE06 relaxation and single point, in our DFT code, 6 runs (155 atoms): 21 to 41 s each on one H100.", "the whole cell's rough r²SCAN force constants, by finite differences, in our DFT code, 9 runs (155 atoms): 144 to 166 s each on one H100.", "single points in r²SCAN, HSE06, DD-PBE0, HISS, with the search for lower states, in our DFT code, 3 runs (155 atoms): 40 to 62 s each on one H100."]}